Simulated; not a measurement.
{"formula": "InGaAl2S6", "space_group": "C2/c", "property": "band gap under pressure", "method": {"name": "r²SCAN, from cells of slightly less and more volume with the shape and atoms relaxed, at 0 K", "program": "dft", "known_error": "In our tests of r²SCAN on nine mostly stiff crystals without moments, the gap's dE/d ln V was on average 1.0 eV from the measured one and its dE/dP 7 meV per GPa, though a soft crystal's error per GPa can be many times that."}, "notes": ["The remaining notes are on the crystal's structure and ground state.", "The gap in r²SCAN is typically 20 to 30% too narrow, by our tests."], "caution": "Some of these results are doubtful; see the notes after them.", "structure": {"cell": {"a": 13.056, "b": 11.873, "c": 6.667, "beta": 116.07}, "sites": [["In", "4e", 0, 0.2271, 0.25], ["Ga", "4e", 0, 0.8191, 0.25], ["Al", "8f", 0.2023, 0.428, 0.2238], ["S", "8f", 0.104, 0.0941, 0.593], ["S", "8f", 0.1336, 0.2528, 0.0793], ["S", "8f", 0.1445, 0.4275, 0.4915]], "relaxed_in": "r²SCAN", "starting_structure": "a calculated one from the Alexandria database"}, "values": {"gap_slope_with_pressure_meV_per_GPa": -61.8, "gap_slope_with_log_volume_eV": 1.41, "least_direct_gap_slope_with_log_volume_eV": null, "hydrostatic_bulk_modulus_GPa": 22.8}, "ground_state": {"method": "r²SCAN", "program": "dft", "energy_above_hull_meV_per_atom": 101, "band_gap_eV": 1.84, "magnetic_order": "none"}, "notes_on_the_results": {"notes": ["With 2% less and more volume (steps of 0.02 in ln V), and the shape and atoms relaxed, the pressure changes by +0.51 and −0.40 GPa, which is a bulk modulus of 22.8 GPa. Each 1% of volume changes a by 0.20%, b by 0.83% and c by 0.11%, and the angles too.", "The r²SCAN gap changes by −25 meV when squeezed and by +32 meV when stretched, so dE/d ln V is 1.41 eV and dE/dP is −61.8 meV per GPa.", "The least direct gap changes by −35 meV when squeezed and by +46 meV when stretched. Those make no single slope. The squeezed side alone gives a dE/d ln V of 1.76 eV and the stretched side 2.28, and neither counts as a result."]}, "run_times": {"this_property": ["r²SCAN relaxation in a fixed cell, 9 runs (20 atoms, 90 k-points): from 15 s (3 steps) to 35 s (6 steps) on 16 vCPUs (AMD EPYC), summing to 3.5 min.", "r²SCAN single point with band energies, 3 runs (20 atoms, 24 k-points, bands at 51 k-points): 8 to 11 s each on 16 vCPUs (AMD EPYC), summing to 30 s.", "Together these used 64 vCPU-minutes."]}}